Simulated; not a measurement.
{"formula": "Hf2Pd4Cu3", "space_group": "C2/m", "property": "optical response and colour of a metal", "method": {"name": "r²SCAN", "program": "dft", "known_error": "In our tests on 21 metals, its reflectance near 633 nm missed the measured one by 4 percentage points in the median, but by 19 to 28 in copper, TiN and AuAl₂, and in an earlier test by 38 in VN."}, "notes": ["The spectrum is that of independent particles, without local fields or spin–orbit coupling. The free electrons' damping isn't calculated, but taken as 0.1 eV. The transitions between bands are smeared by 0.1 eV, and their lifetimes, which would smooth peaks and dips, are left out.", "A reflectance is a flat surface's at normal incidence, and the colour is that of its mirror reflection in daylight. They and ε are means over polarisations. The film is free-standing and has that mean ε, and the sunlight is AM1.5G. The sphere is far smaller than the wavelength, and a value for a range is a mean over photon energy.", "r²SCAN puts the filled d bands of Cu too high, so any transitions from them begin too low, in a true metal by some tenths of an eV.", "The lowest plasmon is taken as the first energy at which ε₁ rises through zero with an ε₂ under 2, or under 5 if that zero is sharp."], "values": {"unscreened_plasma_energy_of_free_electrons_eV": 3.75, "least_unscreened_plasma_energy_over_polarisations_eV": 3.17, "polarisation_of_plasmon_and_onset": "in the direction in which the crystal conducts best", "lowest_plasmon_eV": null, "interband_onset_eV": null, "reflectance_percent": {"450 nm": 52, "550 nm": 49, "633 nm": 52, "650 nm": 52}, "permittivity_at_633_nm": {"ε1": 4.5, "ε2": 22}, "interband_ε2": {"0.5 eV": 59, "0.75 eV": 31, "1 eV": 18, "1.25 eV": 19, "1.5 eV": 19, "2 eV": 21, "3 eV": 17, "5 eV": 11}, "colour_CIELAB": {"L*": 76, "a*": 3, "b*": -1, "C*": 3}, "sunlight_absorbed_by_an_opaque_piece_percent": 46, "daylight_through_a_10_nm_film_percent": 23, "width_of_hyperbolic_range_eV": 0.0, "absorption_of_a_small_sphere_in_water_um2_per_um3": {"400 to 700 nm": 12, "700 to 1350 nm": 5.9}, "mean_interband_ε2_from_800_to_2500_nm": 26}, "structure": {"cell": {"a": 8.683, "b": 3.926, "c": 8.265, "beta": 107.76}, "sites": [["Hf", "4i", 0.3247, 0, 0.7717], ["Pd", "4i", 0.015, 0, 0.3385], ["Pd", "4i", 0.3392, 0, 0.1109], ["Cu", "2a", 0, 0, 0], ["Cu", "4i", 0.3432, 0, 0.4495]], "relaxed_in": "r²SCAN", "starting_structure": "a calculated one from the Alexandria database"}, "ground_state": {"method": "r²SCAN", "program": "dft", "energy_above_hull_meV_per_atom": 74, "magnetic_order": "none"}, "notes_on_the_results": {"notes": ["The free electrons' plasma energy is 3.75 eV (4.3 along b, 3.6 at 18° from c and 3.2 at 36° from a). The plasmon is given for light polarised in the direction in which the crystal conducts best. That polarisation's ε₁ first rises through zero at 1.09 eV, but with an ε₂ of 13 that is too damped to count as a plasmon. That polarisation has no plasmon up to 24 eV.", "Up to 8 eV, the mean ε₂ of the transitions between bands has a local peak of 22 at 1.8 eV. For light polarised in the direction in which the crystal conducts best, the ε₂ of the transitions between bands is already over 1 at 0.3 eV, the lowest energy that is looked at, so no onset is given.", "At 633 nm, depending on the polarisation, the reflectance runs from 49 to 54%, a contrast of 5 points.", "Between 0.5 and 5 eV, a small sphere of it in water absorbs with its most prominent peak at 1.06 eV, where its cross-section for each volume is 6.4 μm² per μm³ and ε is −2.0 + 12i for the polarisation that absorbs most. By 5 eV that cross-section has risen further, to 48. The sphere's plasmon needs ε₁ near −3.5 and a small ε₂.", "From 2.67 eV to 4.17 eV, ε₁ is negative for one polarisation and positive for another, and that is the widest of several such stretches. But to count as hyperbolic it has to be larger in size than ε₂ in both, and no such range is 0.05 eV wide. Within that stretch it comes nearest at 3.60 eV, where ε is −2.8 + 13i at 36° from c and 3.3 + 15i at 18° from a."]}, "run_times": {"this_property": ["r²SCAN single point with independent-particle optics (9 atoms, 576 k-points, 144-point k-mesh for the optics, 164 bands, k·p interpolation between the k-points): 95 s on 16 vCPUs (Intel Xeon)."]}}